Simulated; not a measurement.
{"formula": "V2Ni3Pd", "space_group": "Pmm2", "property": "orbital make-up of the electronic states", "method": {"name": "r²SCAN, with Löwdin's projections of the states", "program": "our DFT code", "known_error": "In our tests on 61 crystals, our DFT code and VASP agreed within 0.05 eV on a centre and 1 point on a share nine times in ten, but another choice of orbitals often changes a share by 10 to 60% of itself, and typically moves a centre by 0.1 eV, or by 0.3 for an early metal's d and 0.7 for a metal's p."}, "notes": ["Our DFT code projects the states on free atoms' orbitals, made orthogonal by Löwdin's method, and our own script averages over energy, so counts and shares are approximate.", "A shell's centre is the mean energy of the middle 80% of its filled states, over all its element's atoms, and its marks are the means around their 10% and 90% points. Its count includes its share of the bonds, so a formally empty shell has one too.", "Energies are from the Fermi level, and states are counted down to −12 eV, or −17 for V 3d. A shell may have gaps between its marks, so its centre is a mean and needn't be a level. Weight in a distant band can pull a mark far out, and the centre too.", "Densities of states are of both spins, and are converged to about 5%, except beside narrow peaks and in dips. Those at the Fermi level are averaged over about 0.1 eV, so beside a steep edge they take in its tail.", "The rest of the states lies in shells that aren't named, such as most elements' outer s, or in no orbital, as between the atoms. Most metals' empty p shells aren't projected on, so their neighbours' counts and shares take in part of that weight."], "caution": "The crystal's structure or ground state is in some doubt; see the notes after the results.", "values": {"filled_shells": {"V 3d": {"electrons_per_atom": 3.9, "centre_eV": -2.14, "lower_mark_eV": -4.6, "upper_mark_eV": -0.3}, "Ni 3d": {"electrons_per_atom": 8.8, "centre_eV": -2.15, "lower_mark_eV": -3.9, "upper_mark_eV": -0.8}, "Pd 4d": {"electrons_per_atom": 9.2, "centre_eV": -3.96, "lower_mark_eV": -5.5, "upper_mark_eV": -1.6}}, "states_at_the_fermi_level_per_eV_per_atom": 0.82, "mean_states_per_eV_per_atom_in_ranges_from_the_fermi_level": {"−1.5 to 0 eV": 1.47, "−0.3 to 0 eV": 0.89, "0 to 0.3 eV": 0.72, "0 to 1.5 eV": 1.03}, "shares_at_the_fermi_level_percent": {"V 3d": 48, "Ni 3d": 35, "Pd 4d": 6, "the rest": 11}, "states_at_the_fermi_level_per_eV_per_atom_of_its_element": {"V 3d": 1.19, "Ni 3d": 0.58, "Pd 4d": 0.27}}, "structure": {"cell": {"a": 2.612, "b": 3.505, "c": 7.817}, "sites": [["V", "1a", 0, 0, 0], ["V", "1d", 0.5, 0.5, 0.4737], ["Ni", "1a", 0, 0, 0.3116], ["Ni", "1a", 0, 0, 0.6297], ["Ni", "1d", 0.5, 0.5, 0.1573], ["Pd", "1d", 0.5, 0.5, 0.8163]], "relaxed_in": "r²SCAN", "starting_structure": "a calculated one from the Open Quantum Materials Database"}, "ground_state": {"method": "r²SCAN", "program": "our DFT code", "energy_above_hull_meV_per_atom": 37, "magnetic_order": "ferromagnetic", "kind_of_order_is_decided_in_this_method": false}, "notes_on_the_results": {"notes": ["Within 1.5 eV of the Fermi level the density of states, per eV and atom and averaged over about 0.1 eV, is highest (2.20) at −0.95 eV. Within 1.5 eV of the Fermi level it is lowest (0.65) at +0.70 eV.", "The remaining notes are on the crystal's structure and ground state.", "The magnetic order is undecided, since the lowest states are too close to rank with confidence. DFT often gives a metal weak moments that the real one lacks, so this one's may not be real."]}, "run_times": {"this_property": ["Our DFT code, r²SCAN single point with density of states (6 atoms, 700 k-points, 4,275-point k-mesh for the density of states, spin-polarised): 1.9 min on 16 vCPUs (AMD EPYC)."]}}